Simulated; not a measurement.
{"formula": "Sc4MgPt5", "space_group": "P4/mmm", "property": "plasma frequency and Fermi velocity", "method": {"name": "r²SCAN", "program": "The DFT code and BoltzTraP2 26.3.1", "known_error": "In our tests on 28 metals, its plasma frequencies missed the measured ones by 13% in the median and were mostly too high, most of all in the magnets Fe and FeSn, at 1.7 and 2.6 times the measured."}, "notes": ["BoltzTraP2 interpolated the bands from 795 irreducible k-points. The sums over the Fermi surface are at 300 K, without spin–orbit coupling. The plasma frequency is Drude's, unscreened. All electrons are taken to have one mean free path λ, which isn't calculated. Correlations that make electrons heavier are left out."], "values": {"plasma_frequency_eV": 6.37, "rms_fermi_velocity_1e5_m_per_s": 7.62, "resistivity_times_mean_free_path_1e-16_ohm_m2": 9.53, "lowest_plasma_frequency_eV": 5.81, "highest_plasma_frequency_eV": 6.63, "resistivity_times_mean_free_path_along_best_axis_1e-16_ohm_m2": 8.95, "resistivity_times_mean_free_path_along_worst_axis_1e-16_ohm_m2": 11.0}, "structure": {"cell": {"a": 3.271, "c": 16.17}, "sites": [["Sc", "2g", 0, 0, 0.1926], ["Sc", "2g", 0, 0, 0.3973], ["Mg", "1a", 0, 0, 0], ["Pt", "1d", 0.5, 0.5, 0.5], ["Pt", "2h", 0.5, 0.5, 0.0961], ["Pt", "2h", 0.5, 0.5, 0.2952]], "relaxed_in": "r²SCAN", "starting_structure": "a calculated one from the Alexandria database"}, "ground_state": {"method": "r²SCAN", "program": "dft", "energy_above_hull_meV_per_atom": 10, "magnetic_order": "none"}, "notes_on_the_results": {"notes": ["The plasma frequency is 6.63 eV in the ab plane and 5.81 along c, with a root mean square of 6.37. On their own k-mesh, these sums have 0.46 states per eV and atom at the Fermi level.", "The resistivity times λ is 8.95 × 10⁻¹⁶ Ω m² in the ab plane and 11.0 along c, with a harmonic mean of 9.53."]}, "run_times": {"this_property": ["r²SCAN single point with band energies (10 atoms, 288 k-points, bands at 56 k-points): 16 s on 4 vCPUs (AMD EPYC).", "r²SCAN single point with band energies, 6 runs (10 atoms, 288 k-points): from 10 s (bands at 128 k-points) to 22 s (bands at 795 k-points) on 16 vCPUs (AMD EPYC), summing to 1.7 min.", "BoltzTraP2, band interpolation and Boltzmann transport, 4 runs (10 atoms, 7 bands): from 13 s (304 irreducible k-points) to 23 s (795 irreducible k-points) on 4 vCPUs (AMD EPYC), summing to 67 s.", "Together these used 33 vCPU-minutes."]}}